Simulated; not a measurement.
{"step": "SiH4* → SiH3* + H*", "covered_by": "Br*, 10 in the cell, or 6.5 a nm²", "face": "NbSi₂(10-12)", "about": "Part of a network of reactions for the thermal atomic layer deposition of NbSi2 on itself. The slab was cut from the crystal at rev-vdW-DF2's lattice (a = 4.810, c = 6.607 Å), and is 7.6 Å thick, with its lowest 52% of atoms held and Si outermost. In rev-vdW-DF2 it had the lowest surface energy, by only 1 to 3%, of 24 endings of 6 low-index faces that aren't polar, each in its smallest cell, at chemical potentials midway between those of the film's equilibria with its two neighbouring solids. In rev-vdW-DF2's tests of this slab with Cl, CO and an adatom, a finer k-mesh than the energies' moved an energy of adsorption by up to 0.006 eV (0.5%), a wider cell (where the site was the same) by 0.01 eV (1.0%), and more held layers by 0.03 eV (2.5%), where the percentages are of those energies' mean size.", "method": "Plane-wave PAW DFT in our DFT code. rev-vdW-DF2 made the structures and vibrations, from starts that learned potentials proposed, and r²SCAN+rVV10, optB88-vdW and RPBE are single points on those structures. optB88-vdW is close kin to rev-vdW-DF2, so their agreement shows little. RPBE has no dispersion, so it binds large fragments too weakly, to the slab and to each other. A star marks what is adsorbed. Energies are electronic, with no zero-point energy unless they say so. PET-MAD ran with D3 dispersion. The slab is Nb27Si60, with its lowest 45 atoms held, in a cell of 1.53 nm² by 22.5 Å, with a dipole correction. Its k-mesh is 2×2 shifted for structures and 3×3 shifted for energies, which are extrapolated from a Gaussian smearing of 0.2 eV. Each energy had a search for lower electronic states. rev-vdW-DF2's also tested for a magnet, and the other methods have spin only where it found one. In a bond or a structure the slab's atoms are marked (s) and the layer's (l), and z is from the slab's highest atom under the layer alone. Atoms count as bonded within 1.22 times the sum of their covalent radii plus 0.1 Å, and hollows of different stacking aren't told apart. Wavenumbers are with the slab held still, so by the reduced mass the stretch of a bond to one of its atoms is too low, by up to about half where that atom is much the lighter. The layer is held still too, so the stretch of a heavy atom's bond to one of its light atoms can be several times too low. The layer's copies are spectators, and whatever the equation names is added to them. Every structure has that same count, which stay whole on the slab but are arranged anew, and its energy is taken against the layer alone, as its own search arranged it, which needn't be the lowest way. What is added can squeeze the spectators into the rest of a small cell, which can cost more than on a wide face at this coverage. Only a metal atom that is added, bare or in a complex, may bond to spectators, and not if one of its ligands is their like. Any other bond to one counts as another species, and so as another step. Whether such a layer would form, or last at a process's temperature, isn't tested here. Each reactant and product is at its lowest found, in a cell of its own with the whole layer. But SiH4* was sought by landing the free molecule, so a lower form may lie behind a barrier. A path may pass through such a form, and the values still count from the given one.", "the_layer_alone_in_rev-vdW-DF2": {"copies_by_their_bonds": {"Br to 1 Nb and 1 Si": 6, "Br to 1 Si": 3, "Br to 1 Nb and 2 Si": 1}, "it_rebuilds_the_face": "It moves atoms of the slab by up to about 1.2 Å."}, "search": "The learned potential PET-MAD began 18 scans and 40 guesses with the bonds half made, tried tops in 64 further arrangements of the spectators, and refined the lowest. DFT tried 3 of its lowest paths, and a lower one may exist. Moves between sites, of the spectators too, are taken to be faster than the step.", "known_errors": ["Against 15 barriers of small molecules on Ru, Rh, Ir and NiAl, derived from measurements (three are those of functionals that match molecular beams, one of them RPBE), the mean absolute error was 0.41 eV (46% of the mean size) in rev-vdW-DF2, 0.50 (55%) in r²SCAN+rVV10, 0.35 (39%) in optB88-vdW and 0.16 (18%) in RPBE. On average rev-vdW-DF2 put the 7 from the gas 0.56 eV (77%) too low, the 5 splittings on the surface 0.29 eV (31%) too low and the 3 recombinations 0.28 eV (22%) too high. In rev-vdW-DF2, 29 differences between them of over 0.2 eV (0.87 on average) were 58% off, and 86% had the right sign. So rev-vdW-DF2 missed our pass mark (0.2 eV and 25%, with differences under 50% off and 85% right in sign). RPBE met it. Trends between faces are barely tested. No measured case had a halogen, a precursor or a large ligand, or was on Mo or a silicide.", "That check is of clean faces. Among spectators only two values were checked, water's binding among O on Ru and CO's barrier to burning among O on Rh (with 0.44 of a layer, against the measured 0.5), and the mean absolute error was 0.18 eV (20% of the mean size) in rev-vdW-DF2, 0.33 (37%) in r²SCAN+rVV10, 0.18 (21%) in optB88-vdW and 0.27 (30%) in RPBE. These are too few for a pass.", "A lower arrangement may exist. A fragment that is no step's reactant has seldom had such a start.", "Of 161 random states and tops on covered faces, a search twice as long from another seed found one lower by over 0.1 eV for 29 (18%), by 1.12 eV at most, and only a higher one for 25. It found one for 1 of the 2 that had none.", "In 14 random cases with no spin in the narrower cells, VASP's r²SCAN+rVV10 gave the saddles' heights over their two ends within 0.008 eV of this program's on average (1.0% of their mean size), and 0.04 eV at worst."], "outcome": "The top is a saddle that was converged on DFT's forces, with a negative curvature along its mode. DFT relaxations from its two sides gave the structures before and after it. Those could stop at 0.05 eV/Å, so either may be a shelf and no true minimum.", "top_above_the_reactants_eV": {"covered": {"rev-vdW-DF2": 0.61, "r²SCAN+rVV10": 0.69, "optB88-vdW": 0.8, "RPBE": 1.08, "range": "0.47 eV, 59% of their mean size (0.19 eV without RPBE)"}, "clean": {"rev-vdW-DF2": 0.03, "r²SCAN+rVV10": 0.04, "optB88-vdW": 0.05, "RPBE": 0.04}}, "top_above_the_free_molecule_eV": {"covered": {"rev-vdW-DF2": 0.4, "r²SCAN+rVV10": 0.48, "optB88-vdW": 0.52, "RPBE": 1.21, "range": "0.81 eV, 124% of their mean size (0.12 eV without RPBE)", "signs": "agree"}, "clean": {"rev-vdW-DF2": -0.82, "r²SCAN+rVV10": -0.87, "optB88-vdW": -0.64, "RPBE": -0.18}}, "top_above_the_products_eV": {"covered": {"rev-vdW-DF2": 0.85, "r²SCAN+rVV10": 0.96, "optB88-vdW": 0.78, "RPBE": 0.74, "range": "0.22 eV, 26% of their mean size (0.18 eV without RPBE)"}, "clean": {"rev-vdW-DF2": 0.54, "r²SCAN+rVV10": 0.65, "optB88-vdW": 0.64, "RPBE": 0.54}}, "reaction_energy_eV": {"covered": {"rev-vdW-DF2": -0.24, "r²SCAN+rVV10": -0.28, "optB88-vdW": 0.02, "RPBE": 0.34, "range": "0.62 eV, 282% of their mean size (0.30 eV without RPBE)", "signs": "differ, but only by RPBE's"}, "clean": {"rev-vdW-DF2": -0.51, "r²SCAN+rVV10": -0.61, "optB88-vdW": -0.59, "RPBE": -0.5}}, "rise_of_the_top_from_the_clean_face_eV": {"rev-vdW-DF2": 1.22, "r²SCAN+rVV10": 1.35, "optB88-vdW": 1.16, "RPBE": 1.39, "range": "0.23 eV, 18% of their mean size (0.19 eV without RPBE)", "signs": "agree"}, "rates": {"about": "By transition-state theory, at kT/h over the highest in free energy of the top and the two sides, with no tunnelling, diffusion or count of equivalent paths. Where two fragments meet, a constant is per site, and is to be multiplied by both coverages. The adsorbate's atoms vibrate harmonically on a rigid slab, with imaginary modes and those under 50 cm⁻¹ raised to that, which understates the entropy of what is loosely bound. They leave out the layer's own vibrations and the entropy of its arrangements.", "°C": [200, 300, 400], "forward": {"rev-vdW-DF2_zero_point_change_to_the_top_eV": -0.04, "rev-vdW-DF2_prefactor_over_the_top_at_300_°C_per_s": "2.7e+10", "log10_rate_constant_per_s": {"rev-vdW-DF2": [4.4, 5.4, 6.1], "r²SCAN+rVV10": [3.6, 4.8, 5.6], "optB88-vdW": [2.4, 3.8, 4.7], "RPBE": [-0.5, 1.4, 2.7], "range": [4.9, 4.0, 3.4], "range_without_RPBE": [2.0, 1.6, 1.4]}}, "backward": {"rev-vdW-DF2_zero_point_change_to_the_top_eV": -0.04, "rev-vdW-DF2_prefactor_over_the_top_at_300_°C_per_s": "8.3e+12", "log10_rate_constant_per_s": {"rev-vdW-DF2": [4.2, 5.7, 6.9], "r²SCAN+rVV10": [3.0, 4.8, 6.0], "optB88-vdW": [4.9, 6.4, 7.4], "RPBE": [5.4, 6.7, 7.7], "range": [2.4, 1.9, 1.7], "range_without_RPBE": [1.9, 1.6, 1.4]}}, "from_the_gas": {"about": "Of an ideal gas that is trapped at every collision, and then either leaves or takes this step, on 15 sites a nm². It assumes a free way to where the path begins, which may be a ready hole in the layer, so the real chance may be orders of magnitude lower.", "collisions_per_site_and_s_at_10_Pa": [14000.0, 13000.0, 12000.0], "log10_chance_per_collision_if_the_way_in_is_free": {"rev-vdW-DF2": [-7.6, -6.8, -6.2], "r²SCAN+rVV10": [-8.4, -7.5, -6.7], "optB88-vdW": [-8.9, -7.8, -7.1], "RPBE": [-16.2, -13.9, -12.2], "range": [8.6, 7.1, 6.0], "range_without_RPBE": [1.3, 1.0, 0.9]}}}, "in_rev-vdW-DF2": {"apart": {"SiH4*": "it lies clear of the slab", "H*": "H to 1 Nb and 1 Si", "SiH3*": "Si to 2 Nb and 1 Si; H to 1 Nb"}, "along_the_path": {"before": {"eV_against_the_top_on_the_structures_mesh": -0.12, "parting_Si1–H4_Å": 1.69, "bonded": "Si to 2 Nb and 1 Si; H to 1 Nb (×2)"}, "top": {"eV_against_the_top_on_the_structures_mesh": 0.0, "parting_Si1–H4_Å": 2.17, "bonded": "Si to 2 Nb and 1 Si; H to 1 Nb (×2)"}, "after": {"eV_against_the_top_on_the_structures_mesh": -0.07, "parting_Si1–H4_Å": 2.69, "bonded": "Si to 2 Nb and 1 Si; H to 1 Nb; H to 1 Nb and 1 Si"}}, "at_the_top": {"bonds_to_the_slab_Å": {"Si1–Nb(s)": [2.64, 2.83], "Si1–Si(s)": [2.75], "H2–Nb(s)": [1.93], "H4–Nb(s)": [1.82]}, "own_bonds_Å": {"Si1–H2": 1.66, "Si1–H3": 1.48, "Si1–H5": 1.49}, "bader_charge_e": -0.48, "bader_charges_e": {"Si1": 1.68, "H2": -0.59, "H3": -0.64, "H4": -0.31, "H5": -0.62}, "work_function_eV": {"the_layer_alone": 4.99, "with_it": 5.21}, "wavenumbers_cm-1": "477i 175 196 272 446 476 506 663 720 951 1296 1407 1661 2143 2193", "to_the_nearest_spectators_Å": ["H3–Br(l) 2.59", "H4–Br(l) 2.91", "H2–Br(l) 2.94"], "structure_Å": "Si1 0.00 0.00 0.93; H2 -0.45 1.53 0.48; H3 -1.28 -0.41 1.56; H4 1.62 -1.43 0.69; H5 0.84 0.45 2.08; Nb(s) -0.27 1.51 -1.45; Nb(s) 1.12 -1.33 -1.06; Si(s) 2.12 0.99 -0.52; Br(l) -3.77 -0.66 0.93; Br(l) 3.63 -2.98 2.12; Br(l) 0.36 4.12 1.61"}}, "notes": ["SiH4* is bound differently on the clean face (Si to 2 Nb and 1 Si; H to 1 Nb (×2)), so the two faces' values are of unlike states.", "In RPBE the reactant lies above the free molecule at this structure, so barriers and rates from that state mean little there."], "doubts": ["Some of these results are doubtful; see the notes after them."], "notes_on_the_results": {"doubts": ["SiH4*, with the layer, moves an atom of the slab by about 1.21 Å, so it doesn't simply lie on the face as that was cut.", "In rev-vdW-DF2 1 of 2 starts of SiH4* on the clean face didn't stay as they were. The lowest of those became SiH3* + H*, 0.02 eV below the given state, which may be short-lived.", "H*, with the layer, moves an atom of the slab by about 1.17 Å, so it doesn't simply lie on the face as that was cut.", "SiH3*, with the layer, moves an atom of the slab by about 1.22 Å, so it doesn't simply lie on the face as that was cut.", "The top, with the layer, moves an atom of the slab by about 1.01 Å, so it doesn't simply lie on the face as that was cut."]}, "run_times": ["a search for a fragment's layers with the learned potential PET-MAD (109 atoms): 3,248 s on 16 vCPUs (AMD EPYC).", "anneals by molecular dynamics, and relaxations with a learned potential, and not DFT (97 atoms): 101 s on one shared H100.", "relaxations with a learned potential, and not DFT (97 atoms): 2 s on one shared H100.", "rev-vdW-DF2 relaxation of a slab in our DFT code, 5 runs (97 atoms): 84 to 143 s each on 16 vCPUs (AMD EPYC).", "rev-vdW-DF2 single point on a slab in our DFT code, with a search for lower electronic states, 4 runs (97 to 102 atoms): 21 to 302 s each on 16 vCPUs (AMD EPYC, Intel Xeon).", "a search for a fragment's poses with the learned potential PET-MAD (92 atoms): 183 s on 16 vCPUs (AMD EPYC).", "a search for a step's saddles with the learned potential PET-MAD, 2 runs (92 to 102 atoms): 335 to 1,110 s each on 16 vCPUs (AMD EPYC, Intel Xeon).", "a search for a fragment's poses among spectators with the learned potential PET-MAD (102 atoms): 858 s on 16 vCPUs (AMD EPYC).", "rev-vdW-DF2 search for a saddle and its ends in our DFT code, with the learned potential PET-MAD choosing the steps (102 atoms): 700 s on 16 vCPUs (AMD EPYC).", "r²SCAN+rVV10 single point on a slab in our DFT code, with a search for lower electronic states, 2 runs (97 to 102 atoms): 127 to 140 s each on 16 vCPUs (AMD EPYC).", "optB88-vdW single point on a slab in our DFT code, with a search for lower electronic states, 2 runs (97 to 102 atoms): 47 to 63 s each on 16 vCPUs (AMD EPYC).", "RPBE single point on a slab in our DFT code, with a search for lower electronic states, 2 runs (97 to 102 atoms): 30 to 31 s each on 16 vCPUs (AMD EPYC).", "rev-vdW-DF2 force constants of an adsorbate by finite differences in our DFT code (102 atoms): 352 s on 16 vCPUs (AMD EPYC)."]}